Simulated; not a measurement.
{"formula": "Sr2ZnP2", "space_group": "Ibam", "property": "point defect", "of": {"defect": "Er on Sr's site"}, "method": {"name": "HSE06 supercell at one k-point, with the atoms held where r²SCAN+rVV10 left them after a search in PBEsol, and corrected for its size, with the 4f electrons of Er held in the core, as many as Er³⁺ has", "program": "VASP 6.6.1, with our DFT code for the band gap and the permittivities, and pydefect 0.10.1 for the correction", "known_error": "This sort of defect wasn't checked systematically, but donors' levels deeper than 0.1 eV were 0.3 eV from measured ones on average, and anion vacancies' 0.5 eV; any level at which the 4f shell of Er gains or loses an electron is missing, and so is any charge that needs one."}, "notes": ["Charges from +1 to −1 were calculated, in a supercell of 50 atoms whose images lie 11.6 Å apart. There, at one mean-value k-point, away from Γ, VASP relaxed ten defect structures with PBEsol, and then, with r²SCAN+rVV10, the best at each charge that the defect held. A relaxation stops, often at its first step in the second functional, once it is predicted to gain under 4 meV more in the first or 8 meV in the second, and that gain is counted. One that runs out of steps may have up to 50 meV left. The size correction (after Kumagai and Oba) uses a static permittivity of 14 to 21 by axis.", "Only the nearest neighbours are listed, so longer bonds may be left out.", "A shallow level's depth isn't the hybrid's own, since the model takes its mass and permittivity from the study in r²SCAN."], "caution": "Some of these results are doubtful; see the notes after them.", "values": {"host_band_gap_eV": 1.4, "stable_charges": [1, 0], "transition_levels": [{"charges": "+1/0", "above_valence_band_eV": 1.37, "below_conduction_band_eV": 0.03, "kind": "shallow donor"}]}, "structure": {"cell": {"a": 6.443, "b": 12.456, "c": 6.173}, "sites": [["Sr", "8j", 0.1912, 0.3594, 0], ["Zn", "4a", 0, 0, 0.25], ["P", "8j", 0.2089, 0.1109, 0]], "relaxed_in": "r²SCAN+rVV10", "starting_structure": "a calculated one from the Open Quantum Materials Database"}, "ground_state": {"method": "r²SCAN+rVV10", "program": "our DFT code", "energy_above_hull_meV_per_atom": 0, "magnetic_order": "none"}, "notes_on_the_results": {"notes": ["VASP then ran HSE06 on two of the defect's structures and on the perfect cell, with the atoms held. Those are the states that were stable in r²SCAN or might become so, and the hybrid hasn't tested any other charge. The valence-band top is the perfect cell's highest level, moved by r²SCAN's step from its k-point to the true top, and the gap of 1.4 eV is HSE06's by our DFT code.", "As the Fermi level rises through the gap, the defect's charge goes from +1 to 0. (+1/0) is shallow: no deeper state of its electron was found, and a hydrogen-like model with a calculated band mass of 0.61 free-electron masses binds it by roughly 0.028 eV. No negative state was found to be stable in the gap.", "Counting from the valence-band top, the study from r²SCAN+rVV10's energies, in the same gap, has (+1/0) shallow, about 0.028 eV from the conduction-band bottom by a hydrogen-like model.", "At a charge of +1, it has 6 P at 2.95 to 3.12 Å, 2 Zn at 2.97 Å and 6 Sr at 4.00 to 4.31 Å, where Sr had 2 Zn at 3.07 Å, 6 P at 3.10 to 3.36 Å and 6 Sr at 3.95 to 4.22 Å.", "In HSE06 some of the charge is in a band at a charge of 0, so that state is left out.", "The 4f electrons of Er are held in the core, so any band edge, level or trapping that they would bring is left out. At a charge of −1 the extra electrons spread widely from each of the search's usual starting structures that settled in PBEsol, whose conduction band lies too low. So four distorted starting structures were relaxed again at a k-point where that band lies 0.49 eV higher. None gave a settled structure with those electrons localised in the gap. A DX centre isn't ruled out.", "These further numbers aren't settled. A state at a charge of 0 isn't counted, since some of the charge is in a band. If it is counted, then by HSE06's own states, at +1 and 0, (+1/0) lies 0.10 eV below the conduction-band bottom. The energy of so spread an electron depends on the cell. At its one k-point, the perfect crystal's lowest empty level lies 0.19 eV above the conduction-band bottom, and the electron gains up to 0.11 eV by exchange with itself.", "The remaining notes are on the crystal's structure and ground state.", "At its size, the gap in r²SCAN+rVV10 is typically 20 to 40% too narrow, by our tests, and can be under half the real one."]}, "run_times": {"this_property": ["Our DFT code, r²SCAN single point, 2 runs (10 atoms): 10 s (36 k-points) and 14 s (147 k-points) on 4 vCPUs (AMD EPYC).", "Our DFT code, r²SCAN single point with band energies, 2 runs (10 atoms, 36 k-points): 8 s (bands at 8 k-points) and 21 s (bands at 63 k-points) on 4 vCPUs (AMD EPYC).", "Our DFT code, HSE06 single point with band energies (10 atoms, 75 k-points, bands at 1 k-point): 2.1 min on 16 vCPUs (Intel Xeon).", "Our DFT code, r²SCAN single point with band energies (10 atoms, 75 k-points, bands at 4 k-points): 10 s on 4 vCPUs (Intel Xeon).", "Our DFT code, r²SCAN DFPT Γ-point phonons, permittivity and Born charges with their ground state (10 atoms, 96 k-points, further k-points of its own for the field's response): 40 s on 16 vCPUs (Intel Xeon).", "pydefect, finite-size charge corrections, 10 runs: 1 to 2 s each on 4 vCPUs (AMD EPYC), summing to 12 s.", "Its runs, timed or not, include those on the perfect crystal, and the semilocal search for the defect's structures."]}}